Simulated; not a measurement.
{"formula": "Ti4SnSbN2", "space_group": "P-6m2", "property": "plasma frequency and Fermi velocity", "method": {"name": "r²SCAN", "program": "The DFT code and BoltzTraP2 26.3.1", "known_error": "In our tests on 28 metals, its plasma frequencies missed the measured ones by 13% in the median and were mostly too high, most of all in the magnets Fe and FeSn, at 1.7 and 2.6 times the measured."}, "notes": ["BoltzTraP2 interpolated the bands from 340 irreducible k-points. The sums over the Fermi surface are at 300 K, without spin–orbit coupling. The plasma frequency is Drude's, unscreened. All electrons are taken to have one mean free path λ, which isn't calculated. Correlations that make electrons heavier are left out."], "values": {"plasma_frequency_eV": 4.44, "rms_fermi_velocity_1e5_m_per_s": 4.16, "resistivity_times_mean_free_path_1e-16_ohm_m2": 11.6, "lowest_plasma_frequency_eV": 2.77, "highest_plasma_frequency_eV": 5.08, "resistivity_times_mean_free_path_along_best_axis_1e-16_ohm_m2": 8.81, "resistivity_times_mean_free_path_along_worst_axis_1e-16_ohm_m2": 31.9}, "structure": {"cell": {"a": 3.21, "c": 13.025}, "sites": [["Ti", "2g", 0, 0, 0.3329], ["Ti", "2h", "1/3", "2/3", 0.1769], ["Sn", "1a", 0, 0, 0], ["Sb", "1d", "1/3", "2/3", 0.5], ["N", "2i", "2/3", "1/3", 0.2544]], "relaxed_in": "r²SCAN", "starting_structure": "a calculated one from the Open Quantum Materials Database"}, "ground_state": {"method": "r²SCAN", "program": "dft", "energy_above_hull_meV_per_atom": 67, "magnetic_order": "none"}, "notes_on_the_results": {"notes": ["The plasma frequency is 5.08 eV in the ab plane and 2.77 along c, with a root mean square of 4.44. On their own k-mesh, these sums have 0.63 states per eV and atom at the Fermi level.", "The resistivity times λ is 8.81 × 10⁻¹⁶ Ω m² in the ab plane and 31.9 along c, with a harmonic mean of 11.6."]}, "run_times": {"this_property": ["r²SCAN single point with band energies, 2 runs (8 atoms, 432 k-points): 16 s (bands at 81 k-points) and 21 s (bands at 132 k-points) on 4 vCPUs (AMD EPYC).", "r²SCAN single point with band energies, 3 runs (8 atoms, 432 k-points): from 10 s (bands at 340 k-points) to 16 s (bands at 320 k-points) on 16 vCPUs (AMD EPYC), summing to 40 s.", "BoltzTraP2, band interpolation and Boltzmann transport, 3 runs (8 atoms, 8 bands): from 7 s (132 irreducible k-points) to 8 s (340 irreducible k-points) on 4 vCPUs (Intel Xeon), summing to 23 s.", "Together these used 15 vCPU-minutes."]}}